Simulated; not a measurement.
{"formula": "Cs2SrBr2Cl2", "space_group": "I4/mmm", "property": "orbital make-up of the electronic states", "method": {"name": "r²SCAN+rVV10, with Löwdin's projections of the states", "program": "our DFT code", "known_error": "In our tests on 61 crystals, our DFT code and VASP agreed within 0.05 eV on a centre and 1 point on a share nine times in ten, but another choice of orbitals often changes a share by 10 to 60% of itself, and typically moves a centre by 0.1 eV, or by 0.3 for an early metal's d and 0.7 for a metal's p."}, "notes": ["Our DFT code projects the states on free atoms' orbitals, made orthogonal by Löwdin's method, and our own script averages over energy, so counts and shares are approximate.", "A shell's centre is the mean energy of the middle 80% of its filled states, over all its element's atoms, and its marks are the means around their 10% and 90% points. Its count includes its share of the bonds, so a formally empty shell has one too.", "Energies are from the valence-band top, and states are counted down to −17 eV. A shell may have gaps between its marks, so its centre is a mean and needn't be a level. Weight in a distant band can pull a mark far out, and the centre too.", "The shares of the highest filled and the lowest empty state are means over any states that are degenerate with them. Those within 0.3 eV can differ, since a flatter band nearby can outweigh that state.", "The empty d shell of Sr is projected on for the shares, and not for the counts.", "The empty d shell of Cs isn't projected on, so the other atoms' shares take in part of that weight.", "The d shell of Sr is wide enough to take in part of the neighbours' states, so its weight in the filled states can be too high.", "These states are calculated without spin–orbit coupling, which would split Br 4p and Cs 5p.", "The remaining notes are on the crystal's structure and ground state.", "The gap of a halide in r²SCAN+rVV10 is typically 25 to 35% too narrow, by our tests."], "caution": "Some of these results are doubtful; see the notes after them.", "structure": {"cell": {"a": 5.58, "c": 18.066}, "sites": [["Cs", "4e", 0, 0, 0.362], ["Sr", "2a", 0, 0, 0], ["Br", "4e", 0, 0, 0.1664], ["Cl", "4c", 0, 0.5, 0]], "relaxed_in": "r²SCAN+rVV10", "starting_structure": "a calculated one, made by putting other elements into a structure from the Materials Project or the Crystallography Open Database and relaxing it with the learned potential PET-OMat"}, "values": {"filled_shells": {"Cs 5p": {"electrons_per_atom": 6.0, "centre_eV": -6.39, "lower_mark_eV": -6.5, "upper_mark_eV": -6.3}, "Br 4p": {"electrons_per_atom": 5.8, "centre_eV": -0.29, "lower_mark_eV": -0.8, "upper_mark_eV": -0.1}, "Cl 3p": {"electrons_per_atom": 5.8, "centre_eV": -1.58, "lower_mark_eV": -2.2, "upper_mark_eV": -1.0}}, "shares_within_0.3_eV_of_the_valence_band_top_percent": {"Br 4p": 92, "Cl 3p": 5, "Sr 4d": 1, "the rest": 2}, "shares_within_0.3_eV_of_the_conduction_band_bottom_percent": {"Br 4p": 1, "Sr 4d": 1, "the rest": 97}, "shares_of_the_highest_filled_state_percent": {"Br 4p": 89, "Cl 3p": 9, "Sr 4d": 1, "the rest": 1}, "shares_of_the_lowest_empty_state_percent": {"Sr 4d": 1, "the rest": 99}}, "ground_state": {"method": "r²SCAN+rVV10", "program": "our DFT code", "energy_above_hull_meV_per_atom": 29, "magnetic_order": "none"}, "notes_on_the_results": {"notes": ["The highest energy at which Cs 5p holds most of the states is −6.32 eV, and the next band begins 3.60 eV above that.", "The rest of the states lies in shells that aren't named, such as most elements' outer s, or in no orbital, as between the atoms. At the conduction-band bottom it is so large that the named shells are a poor description. Most metals' empty p shells aren't projected on, so their neighbours' counts and shares take in part of that weight."]}, "run_times": {"this_property": ["Our DFT code, r²SCAN+rVV10 single point with density of states, 2 runs (7 atoms, 5×5×5 k-mesh, 11×11×11 k-mesh for the density of states): 12 to 14 s each on 16 vCPUs (Intel Xeon).", "Of these, the runs added for the analysis of the shells (methods run: r²SCAN+rVV10) used 3.7 vCPU-minutes.", "Of these, the runs added for the analysis of the band edges (methods run: r²SCAN+rVV10) used 3.2 vCPU-minutes.", "A calculation may also rest on runs that weren't added for it."]}}